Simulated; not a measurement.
{"formula": "Fe13Zn3", "space_group": "Amm2", "property": "plasma frequency and Fermi velocity", "method": {"name": "r²SCAN", "program": "The DFT code and BoltzTraP2 26.3.1", "known_error": "In our tests on 28 metals, its plasma frequencies missed the measured ones by 13% in the median and were mostly too high, most of all in the magnets Fe and FeSn, at 1.7 and 2.6 times the measured."}, "notes": ["BoltzTraP2 interpolated the bands from 1233 irreducible k-points. The sums over the Fermi surface are at 300 K, without spin–orbit coupling. The plasma frequency is Drude's, unscreened. All electrons are taken to have one mean free path λ, which isn't calculated. Correlations that make electrons heavier are left out.", "These are the figures of the magnetic order that is given, and can change much with that order.", "The remaining notes are on the crystal's structure and ground state.", "r²SCAN puts the magnetic metals Cr, Fe and Co too low in energy beside many of their compounds, so one that has been made can seem unstable, most of all where that element is among its competing phases.", "r²SCAN can give a metal moments that are too large, or that the real one lacks, and can choose the wrong order."], "structure": {"cell": {"a": 5.863, "b": 8.115, "c": 8.114}, "sites": [["Fe", "2a", 0, 0, -0.0056], ["Fe", "2a", 0, 0, 0.4908], ["Fe", "2b", 0.5, 0, 0], ["Fe", "4c", 0.2469, 0, 0.2452], ["Fe", "4d", 0, 0.2458, 0.2402], ["Fe", "4e", 0.5, 0.2431, 0.2437], ["Fe", "8f", 0.2472, 0.247, 0.9937], ["Zn", "2b", 0.5, 0, 0.4927], ["Zn", "4c", 0.251, 0, 0.7448]], "relaxed_in": "r²SCAN", "starting_structure": "a calculated one from the Alexandria database"}, "values": {"plasma_frequency_eV": 5.24, "rms_fermi_velocity_1e5_m_per_s": 4.44, "resistivity_times_mean_free_path_1e-16_ohm_m2": 11.9, "lowest_plasma_frequency_eV": 5.05, "highest_plasma_frequency_eV": 5.44, "resistivity_times_mean_free_path_along_best_axis_1e-16_ohm_m2": 10.2, "resistivity_times_mean_free_path_along_worst_axis_1e-16_ohm_m2": 13.1, "spin_polarisation_of_current_percent": 85}, "ground_state": {"method": "r²SCAN", "program": "dft", "energy_above_hull_meV_per_atom": 26, "magnetic_order": "ferromagnetic"}, "notes_on_the_results": {"notes": ["The plasma frequency is 5.44 eV along a, 5.22 along c and 5.05 along b, with a root mean square of 5.24.", "The resistivity times λ is 10.2 × 10⁻¹⁶ Ω m² along a, 12.9 along b and 13.1 along c, with a harmonic mean of 11.9.", "The mean plasma frequency is 5.03 eV for the majority spin and 1.46 eV for the minority spin, which add in squares. In these sums the two spins have 0.15 and 0.49 states per eV and atom, with root-mean-square velocities of 8.75 and 1.41 × 10⁵ m/s. With one relaxation time, the current's spin polarisation is 85%, in favour of the majority spin."]}, "run_times": {"this_property": ["r²SCAN single point with band energies, 16 runs (16 atoms, 432 k-points, spin-polarised): from 56 s (bands at 206 k-points) to 3.0 min (bands at 185 k-points) on 16 vCPUs, summing to 29 min.", "BoltzTraP2, band interpolation and Boltzmann transport, 4 runs (16 atoms, 22 bands): from 20 s (75 irreducible k-points) to 31 s (1,233 irreducible k-points) on 4 vCPUs (Intel Xeon), summing to 99 s.", "Together these used 7.8 vCPU-hours."]}}